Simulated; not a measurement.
{"formula": "ReO2F3", "space_group": "P2_1/c", "property": "lattice thermal conductivity", "of": {"temperature_K": 600}, "method": {"name": "the phonons' Boltzmann equation with three-phonon, four-phonon and isotope scattering, and wave-like tunnelling between branches, on forces from r²SCAN+rVV10", "program": "The DFT code, phono3py 4.13 and FourPhonon 1.3, with our own scripts for the force constants", "known_error": "In our tests near 300 K, some in PBEsol, crystals that were too anharmonic for this method or had imaginary modes came out at 0.3 to 4 times the measured value."}, "notes": ["The crystal is taken as perfectly ordered, and any mixing of its elements on one kind of site, as in a solid solution, would usually lower the conductivity, and greatly if their masses differ widely.", "Wavevectors q are in the reciprocal axes of the conventional cell.", "The values leave out spin–orbit coupling.", "The remaining notes are on the crystal's structure and ground state.", "The gap of a halide in r²SCAN+rVV10 is typically 25 to 35% too narrow, by our tests.", "With spin–orbit coupling a gap in r²SCAN+rVV10 is usually too narrow, so it needn't be nearer the real one than the gap without."], "caution": "Some of these results are doubtful; see the notes after them.", "structure": {"cell": {"a": 5.363, "b": 4.817, "c": 12.336, "beta": 99.04}, "sites": [["Re", "4e", 0.1813, 0.2208, 0.3682], ["O", "4e", 0.2444, 0.0882, 0.9826], ["O", "4e", 0.3432, 0.5716, 0.9024], ["F", "4e", 0.0445, 0.0408, 0.2125], ["F", "4e", 0.1332, 0.6002, 0.1098], ["F", "4e", 0.4038, 0.1199, 0.7883]], "relaxed_in": "r²SCAN+rVV10", "starting_structure": "a calculated one from the Materials Project"}, "values": {"conductivity_W_per_m_K": null}, "ground_state": {"method": "r²SCAN+rVV10", "program": "dft", "energy_above_hull_meV_per_atom": 0, "magnetic_order": "none"}, "notes_on_the_results": {"notes": ["The conductivity isn't settled, since the calculation gives its phonons a mean width of 11.2% of their frequencies, which is too wide for the method, whose limit is 8%. That width may be the method's error, since the crystal has stiff bonds, with phonons up to 1076 cm⁻¹, and where such bonds swing, as in a molecular ion, this method can overstate four-phonon scattering. Without four-phonon scattering, whose calculated rates are unsure once they are so high, the mean width would be 4.7%. The fitted force constants give no imaginary phonon.", "Much of the heat would pass by tunnelling between modes, which this method overestimates in a crystal of weakly bound layers, chains or molecules. The solution itself came to 0.70 W/(m K), as a mean over directions. That and the figures below may be far off, and count as no values. In our tests, crystals that were too anharmonic mostly came out at 0.4 to 0.9 times their measured conductivities, but CuI at 4 times. The force constants were fitted to the forces in 70 randomly displaced supercells, with Born charges found by perturbation theory with r²SCAN.", "By direction, the solution came to 0.51 W/(m K) along a, 1.00 along b and 0.58 along c, and its principal values are 0.48, 0.62 and 1.00. The lowest lies 25° from a. The lowest isn't settled, since much of it is tunnelling between modes, which this method overestimates across weakly bound layers or chains. The middle principal value, 0.62, may be too high, since 64% of it is tunnelling between modes, which this method overestimates across weakly bound chains or molecules.", "The heat capacity is 2.87 MJ/(m³ K). In displacements as large as classical thermal motion's, the cubic forces are 19% of the harmonic ones. The strongest bonds set that figure, which says little of a loosely held atom. Over all the modes, most of which carry little heat, the phonons' widths are on average 11.2% of their frequencies, and would be 4.7% without four-phonon scattering. Four-phonon collisions make 36% of the scattering of those that carry the heat.", "Half of the heat is carried by phonons below 38 cm⁻¹, and nine tenths below 297, in a spectrum that reaches 1076 and whose widest gap runs from 740 to 1022. Half is carried by free paths of over 2.4 nm, in modes that hold 1.7% of the heat capacity. Half is carried by phonons that are faster than 1.3 km/s, and half by those that live longer than 2.0 ps. These medians follow whichever modes still carry the heat, so more scattering can raise them.", "By frequency, in steps of 50 cm⁻¹ from zero, the shares of the heat are 68, 12, 2, 0, 3, 6, 3, 0, 1 and 2%, with 3% above 500. By branch, counted from the lowest at each wavevector, the first 6 carry 16, 23, 17, 7, 7 and 4%, and the other 66 together 26%.", "These are the 8 modes with the largest shares of the heat on this mesh of 243 wavevectors, each with its number of equivalent wavevectors, its frequency, speed and lifetime, and their joint share: branch 2 at q = (1/9, 0, 0), ×2, 12 cm⁻¹, 1.6 km/s, 19 ps, 2.8%; branch 3 at q = (0, 1/9, 0), ×2, 21 cm⁻¹, 2.6 km/s, 5.8 ps, 2.4%; branch 3 at q = (1/9, 1/9, 0), ×4, 26 cm⁻¹, 2.5 km/s, 3.7 ps, 2.3%; branch 3 at q = (0, 0, 1/3), ×2, 22 cm⁻¹, 2.2 km/s, 5.7 ps, 2.1%; branch 2 at q = (0, 1/9, 1/3), ×4, 20 cm⁻¹, 1.7 km/s, 5.9 ps, 2.0%; branch 3 at q = (1/9, 0, 0), ×2, 17 cm⁻¹, 2.5 km/s, 5.2 ps, 1.8%; branch 2 at q = (1/9, 1/9, 0), ×4, 19 cm⁻¹, 1.8 km/s, 5.2 ps, 1.8%; branch 2 at q = (0, 1/9, 0), ×2, 15 cm⁻¹, 2.0 km/s, 6.6 ps, 1.6%. The modes nearest Γ also stand for the longer waves that the mesh misses, so their shares, and those of the lowest frequencies, depend on the mesh. The four-phonon rates are sampled at random, so the lifetime and share of a mode that is scattered mostly that way can be far off.", "It would be 39% higher without four-phonon scattering, the same with one isotope of each element, and 1% lower by relaxation times, which treat every collision as resisting the flow. Tunnelling between modes gives 55% of it, or 0.39 W/(m K), which is left out of the shares of the heat above. Our own correction for the longest sound waves, which phono3py's mesh samples poorly, gives 5% of the conductivity. In grains of 100 nm, whose walls scatter every phonon, it is 0.69 W/(m K), or 99% as much. That includes 0.39 W/(m K) of tunnelling, which was calculated again with the walls' scattering added to the modes' widths. Of the heat in those grains, tunnelling aside, half is carried below 39 cm⁻¹ and nine tenths below 298, and the lowest three branches carry 54%. Tunnelling isn't calculated again for the mean values without four-phonon scattering and with one isotope of each element, but is held at 0.39 W/(m K).", "By the fitted force constants, the lowest optical mode at Γ is 37 cm⁻¹, moving the atoms mostly along b, with 68% of its kinetic energy on Re, 21% on F and 10% on O; and the lowest mode of the waves that double the cell, at q = (0, 0, 1/2), is 20 cm⁻¹, with 67% of its kinetic energy on Re, 22% on F and 11% on O. Under 40 cm⁻¹ the fit can be off by tens of cm⁻¹, and can hide a weak instability. A mode can be low because its atoms are heavy, so these shares needn't show which atom is held most loosely.", "At 600 K its phonons are strongly damped. Heat then also shifts their frequencies, which is left out, and can change the value by a third or more. The widths and the four-phonon share may be too high, and the conductivity too low, since the crystal has stiff bonds, with phonons up to 1076 cm⁻¹, and where such bonds swing, as in a molecular ion, this method can overstate four-phonon scattering.", "A separate calculation of its harmonic spectrum, by frozen waves, found no imaginary mode at its own wavevectors."]}, "run_times": {"this_property": ["Drawing of randomly displaced supercells: 3 s on 4 vCPUs (AMD EPYC).", "r²SCAN+rVV10 single point, 74 runs: from 7 s (96 atoms, 2 k-points) to 31 s (120 atoms, 2×2×2 k-mesh) on 16 vCPUs (AMD EPYC), summing to 15 min.", "r²SCAN DFPT permittivity and Born charges with their ground state (24 atoms, 32 k-points, further k-points of its own for the field's response): 14 s on 16 vCPUs (AMD EPYC).", "phono3py and FourPhonon, phonon Boltzmann transport with three-phonon scattering and randomly sampled four-phonon processes, after a fit of force constants to given forces (24 atoms, 243 three-phonon q-points): 6.4 min on 16 vCPUs (Intel Xeon).", "Together these used 5.7 vCPU-hours."]}}